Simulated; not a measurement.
{"material": "amorphous Sn₂₉Zn₂₉In₂₈Ge₁₄ oxide", "nominal_atomic_percent": {"Ge": 5.45, "In": 10.89, "O": 61.09, "Sn": 11.28, "Zn": 11.28}, "how_its_cells_were_made": "The learned potential PET-MAD-S 1.6 cooled 6 melts of about 101 atoms (starting temperature 3100 to 4000 K) at 68 to 88 K/ps, with its pressure corrected to DFT's, to 45% of their starting temperature, and then to 300 K in a few ps. VASP, in r²SCAN+rVV10 without spin, then relaxed each glass's atoms and volume at 0 K. Springs kept the hot anions from pairing. So fast a quench leaves more disorder than a real glass has, and the composition may really crystallise or unmix.", "cell": "Number 4 of 6. One cell's values scatter about the glass's.", "atoms_in_the_cell": {"Ge": 6, "In": 12, "O": 63, "Sn": 11, "Zn": 11}, "structure": {"method": "A learned potential's quench, last relaxed in r²SCAN+rVV10 by our DFT code.", "cubic_cell_side_angstrom": 10.963, "positions_angstrom": {"Ge": [[7.77, 3.17, 7.55], [9.93, 0.13, 10.6], [0.37, 3.87, 6.88], [4.11, 1.1, 5.7], [2.68, 9.43, 9.97], [4.11, 5.97, 2.0]], "In": [[0.27, 6.95, 10.43], [7.92, 5.75, 10.46], [1.4, 0.61, 7.8], [6.98, 9.77, 6.17], [6.62, 10.84, 0.91], [1.27, 9.7, 1.57], [10.04, 9.02, 6.41], [7.33, 1.83, 3.66], [6.83, 4.81, 2.66], [5.22, 10.8, 8.61], [2.38, 7.71, 7.14], [6.93, 8.2, 2.56]], "O": [[4.42, 1.4, 1.68], [10.48, 10.9, 7.19], [3.72, 9.32, 4.32], [6.48, 8.47, 4.7], [0.07, 0.19, 4.19], [4.12, 5.14, 8.44], [7.31, 2.91, 1.8], [1.78, 8.35, 0.08], [8.43, 5.63, 3.99], [3.42, 1.11, 8.72], [1.15, 5.01, 10.73], [8.17, 2.06, 6.24], [7.09, 10.03, 8.25], [8.4, 0.86, 0.15], [0.7, 3.73, 8.59], [6.0, 3.15, 7.45], [9.95, 7.23, 5.33], [8.31, 7.98, 7.16], [10.48, 10.69, 1.27], [2.12, 3.08, 3.67], [4.17, 4.56, 4.32], [2.26, 0.05, 2.85], [0.08, 1.3, 9.83], [9.32, 7.0, 9.66], [2.54, 0.34, 5.91], [5.19, 6.82, 3.14], [9.8, 9.66, 9.63], [1.37, 6.8, 8.63], [9.45, 2.22, 3.92], [4.4, 9.24, 9.79], [4.84, 4.37, 1.78], [9.88, 4.45, 6.13], [6.68, 3.61, 4.43], [7.97, 4.94, 7.66], [7.21, 6.39, 1.38], [2.48, 5.85, 2.55], [3.41, 3.32, 10.21], [8.32, 2.31, 8.93], [5.73, 1.08, 10.31], [7.27, 9.03, 0.08], [2.88, 6.77, 5.25], [2.46, 10.86, 0.05], [9.22, 4.01, 10.84], [6.51, 4.23, 10.24], [2.0, 9.61, 8.41], [3.82, 2.72, 6.34], [6.09, 6.02, 6.03], [0.27, 5.26, 3.73], [4.27, 6.58, 0.35], [8.73, 10.38, 5.27], [5.33, 0.15, 6.57], [7.51, 0.0, 2.81], [0.5, 2.18, 6.42], [1.09, 8.88, 6.04], [4.49, 8.07, 7.0], [5.33, 9.4, 1.78], [1.75, 4.77, 6.4], [0.82, 8.54, 3.25], [0.59, 2.9, 1.4], [4.89, 1.29, 4.15], [10.59, 6.5, 1.43], [8.93, 8.51, 2.87], [6.57, 7.11, 9.36]], "Sn": [[2.2, 4.98, 4.45], [7.63, 2.69, 10.78], [3.73, 1.49, 10.83], [1.78, 9.92, 4.52], [8.09, 8.57, 9.24], [9.87, 1.13, 5.65], [10.27, 7.1, 3.31], [8.38, 6.11, 6.06], [5.33, 4.11, 5.81], [4.67, 7.64, 4.99], [0.08, 3.27, 10.48]], "Zn": [[2.24, 5.11, 9.01], [9.73, 4.08, 4.16], [5.4, 6.57, 7.94], [5.52, 8.02, 10.91], [4.7, 4.8, 10.48], [9.4, 10.38, 3.08], [4.28, 10.67, 2.89], [4.09, 3.09, 8.29], [0.91, 1.73, 2.97], [0.88, 4.88, 1.76], [3.95, 2.86, 2.96]]}}, "density": {"method": "The volume that VASP's r²SCAN+rVV10 gave after the learned potential's quench.", "known_error": "It was 4% from the measured density (root mean square) in 45 oxide glasses and dense films.", "g_per_cm3": 6.11}, "thermal_conductivity": {"method": "Calculated by the harmonic theory of Allen and Feldman, in r²SCAN+rVV10 without spin, by our plane-wave PAW DFT code. That relaxed the cell's atoms again at its volume, to 0.003 eV/Å, and found its force constants by perturbation theory, at 500 eV and Γ. They were interpolated to 4×4×4 wavevectors, with the long-ranged forces of the Born charges. A mode's diffusivity sums its couplings to the others by the heat flux, and we gave that sum's delta function a Gaussian's standard deviation of 0.97 meV, which is four spacings of the lower half of the modes. The modes have Bose–Einstein statistics, and the structure is frozen at every temperature. Anharmonicity, the long free paths of sound waves, any electrons' heat and a film's interfaces are left out.", "known_error": "It usually reads low, and it failed its check on films. For about 55 bulk oxide glasses at room temperature, it gave a median 0.8 of the measured value, and 0.65 to 1.1 for eight in ten. About a quarter of those were measured as diffusivities, which we multiplied by our own heat capacities. For 19 oxide and nitride films the median was 0.8 too, but that range was 0.5 to 1.6, and it predicted the changes between one laboratory's films no better than assuming none. In–Zn and In–Ga–Zn oxides read 0.45 to 0.75, and no oxide of Hf or Zr could be checked. Other temperatures are nearly unchecked, and the cold values can be much lower still, as Si₃N₄'s was at 100 K.", "at_300_k_w_per_m_k": 0.752, "along_x_y_and_z_at_300_k_w_per_m_k": [0.686, 0.735, 0.834], "by_temperature_w_per_m_k": {"100 K": 0.438, "150 K": 0.568, "200 K": 0.654, "250 K": 0.712, "300 K": 0.752, "400 K": 0.801, "500 K": 0.828, "600 K": 0.843}}, "dielectric_response": {"method": "Perturbation theory in r²SCAN+rVV10 by our DFT code, on a shifted 2×2×2 mesh, with the ions' part from the harmonic modes at Γ. One soft mode can dominate that part in a cell.", "known_error": "These weren't themselves checked against measurements. In 356 oxide cells both constants were a median 2% above those of a method in VASP, whose static constant erred by about 25% against measured oxides. That one was 1.6 to 1.8 times too high for five of nine films with much La or Zr, and only 0.4 to 0.6 of the four highest measured constants, those of Nb₂O₅, SrTa₂O₆, LaLuO₃ and a bismuth borate.", "electronic_dielectric_constant": 4.17, "static_dielectric_constant": 13.3, "mean_born_charges_e": {"Ge": 3.37, "In": 3.28, "O": -2.03, "Sn": 3.99, "Zn": 2.22}}, "run_times": ["r²SCAN+rVV10 relaxation, perturbation theory with a field and Allen–Feldman sums in our DFT code (103 atoms): 617 s on 16 vCPUs (AMD EPYC)."]}